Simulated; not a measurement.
{"formula": "SrGaSn", "space_group": "P6_3/mmc", "property": "relaxed structure and formation energy", "method": {"name": "r²SCAN", "program": "dft", "known_error": "On alloys and other crystals with few anions or none in our tests, it missed measured formation enthalpies by 0.05 eV per atom and volumes by 1.5% on average. Its competing phases and elements may have used one too. Put on one zero, their energies agreed within 0.13 meV per atom in nine of ten, but about one magnetic run in fifty ended in another state."}, "notes": ["A learned potential took the relaxation's first steps, and DFT finished it. No distortion of lower symmetry was looked for, except any that an order of spins or orbitals brings, so the crystal may be unstable against one.", "The values with spin–orbit coupling rest on a further run, with no atom moved. All the others leave it out.", "The hull is built from a list of measured and predicted phases of these elements, in the same method. Most of those were relaxed by a learned potential and then loosely by DFT, which in a few left the potential's cell as it was.", "The states at the Fermi level are averaged over about 0.1 eV.", "A label such as Sr1 counts that element's sites, in the structure's order.", "r²SCAN puts grey tin, the reference for Sn, about 0.1 eV per atom too far below white tin, the metal (against the real difference in Mehl et al., arXiv:2010.07168). So a metal's formation energy can be about 0.1 eV too high for each Sn atom, as our fit to measured intermetallics also finds, with a wide scatter. That changes its energy above the hull only where elemental Sn is a competing phase."], "values": {"formation_energy_eV_per_atom": -0.635, "energy_above_hull_meV_per_atom": 0, "cohesive_energy_eV_per_atom": 3.27, "band_gap_eV": 0.0, "states_at_fermi_level_per_eV_per_atom": 0.17, "unenhanced_sommerfeld_coefficient_mJ_per_K2_per_mol_of_atoms": 0.4, "density_g_per_cm3": 5.38, "volume_Å3_per_atom": 28.42, "magnetic_order": "none", "formation_energy_with_spin_orbit_eV_per_atom": -0.636, "band_gap_with_spin_orbit_eV": 0.0, "states_at_fermi_level_with_spin_orbit_per_eV_per_atom": 0.18, "dimensions_of_bonding": 3, "is_polar": false, "nearest_neighbours_Å": {"Ga–Sn": 2.76, "Sr–Ga": 3.13, "Sr–Sn": 3.43}, "neighbours": {"Sr1": "6 Sn at 3.43 Å [octahedron, angles 83 to 97°]", "Sr2": "6 Ga at 3.13 Å and 6 Sn at 3.65 Å", "Ga": "3 Sn at 2.76 Å and 3 Sr at 3.13 Å", "Sn": "3 Ga at 2.76 Å and 6 Sr (3 at 3.43 and 3 at 3.65 Å)"}, "shortest_distances_of_other_pairs_Å": {"Ga–Ga": 3.38}, "lowest_mixture_of_other_formulas": [{"formula": "Sr2Ga3Sn", "space_group": "Fmmm", "share_of_atoms": 0.667, "formation_energy_eV_per_atom": -0.629, "structure_is_from": "Alexandria"}, {"formula": "SrSn2", "space_group": "P6_3mc", "share_of_atoms": 0.333, "formation_energy_eV_per_atom": -0.604, "structure_is_by_analogy": true}], "energy_above_that_mixture_meV_per_atom": -15}, "measured": ["Measured at an unlisted temperature: a = 4.552 Å and c = 18.664 Å (Czybulka et al., Zeitschrift für anorganische und allgemeine Chemie 579, 151, 1989; COD 1539879). The relaxed volume is 1.8% larger. In the measured cell, the relaxed fractional coordinates put every atom within 0.02 Å of its measured place.", "Measured: volume 27.91 Å³/atom (diffraction)."], "structure": {"cell": {"a": 4.56, "c": 18.935}, "sites": [["Sr", "2a", 0, 0, 0], ["Sr", "2b", 0, 0, 0.25], ["Ga", "4f", "1/3", "2/3", 0.1607], ["Sn", "4f", "1/3", "2/3", 0.6164]], "relaxed_in": "r²SCAN", "before_relaxation": {"source": "a measured one from the Crystallography Open Database", "space_group": "P6_3/mmc", "cell": {"a": 4.552, "c": 18.664}, "sites": [["Sr", "2a", 0, 0, 0], ["Sr", "2b", 0, 0, 0.25], ["Ga", "4f", "1/3", "2/3", 0.1617], ["Sn", "4f", "1/3", "2/3", 0.6162]]}}, "notes_on_the_results": {"notes": ["The formation energy is relative to fcc Sr (ferromagnetic in r²SCAN, unlike the real metal; the moments lower it by about 8 meV per atom), α-Ga and grey Sn.", "Learned potentials relaxed some other structures of this formula and put them higher, and DFT didn't calculate them. The nearest is in space group P-6m2, and is estimated to lie about 60 meV per atom higher.", "The relaxed crystal is itself among the listed phases, one from the Materials Project, and the Materials Project or the COD lists a sample in its space group.", "No moments survive from a start with parallel spins.", "Its electrons could fill whole bands, but these overlap the next by at least 0.83 eV."]}, "run_times": {"relaxation_and_ground_state": ["r²SCAN single point, 4 runs (12 atoms): from 9 s (128 k-points, light settings) to 14 s (128 k-points, spin-polarised, light settings) on 4 vCPUs (AMD EPYC), summing to 49 s.", "r²SCAN relaxation (12 atoms, 128 k-points, 5 steps): 10 s on 16 vCPUs (AMD EPYC).", "r²SCAN single point with band energies (12 atoms, 243 k-points, bands at 90 k-points): 25 s on 16 vCPUs (Intel Xeon).", "r²SCAN single point with density of states (12 atoms, 98 k-points, 784-point k-mesh for the density of states): 8 s on 16 vCPUs (AMD EPYC).", "r²SCAN+SOC single point with density of states (12 atoms, 98 k-points, 784-point k-mesh for the density of states): 31 s on 16 vCPUs (AMD EPYC).", "Together these used 23 vCPU-minutes."]}}